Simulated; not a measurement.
{"material": "amorphous SiO₂/largely crystalline HfO₂ with an oxide layer of 75% Ca and 25% Sn", "family": "dipole layers between amorphous silica and largely crystalline hafnia", "design": {"dopant": "Sn", "codopant": "Ca", "share": 75}, "added_cations_1e14_per_cm2": {"Ca": 5.44, "Sn": 1.81}, "method": "Learned potentials made this structure. NEP89 quenched the two films, and PET-MAD relaxed them, and then, with every mass set to 25 u, melted the middle of the stack at 5000 K, held it at 3200 K for 4.5 ps, cooled it to 1400 K in 9 ps and then to 100 K, and relaxed it. r²SCAN at 500 eV (PAW, Γ point, dipole correction) then relaxed it for up to 12 steps, towards 0.12 eV/Å. Atoms tagged 0 stayed where the potentials put them, and those tagged 2 moved as one body. The undoped stacks' and crystalline oxides' values were calculated beforehand in the DFT code, with the same PAW files. A threshold shift is the vacuum step of a blank, which is the same stack with a layer of HfO₂, less this stack's.", "check_against_measurements": "This method missed its check: for six elements, differences between mean shifts were 0.32 V off, where 0.25 was allowed and predicting no change gives 0.44. That supports a large change's direction, and not its size. The other quantities are unchecked. No measured shift was compared for Ca. No measured shift was compared for Sn.", "limits": "There is no silicon channel, gate metal or fixed charge, and the layer was put at the interface by hand. The potentials have no explicit long-range electrostatics. PET-MAD's energies favour large dipoles more than r²SCAN's do, so it probably exaggerates differences between layers. The slab's free faces can set its gap. The melt's height is fixed by an assumed volume for each oxide, which the added thickness mostly repeats.", "note": "This is one small glass. Its step scatters from glass to glass by 0.6 to 1.2 V, depending on the layer, so only the mean of many is a prediction. A state's shares are as the DFT code divides it among the atoms, and another division would give other shares.", "zero_of_the_shifts": "The blank only adds HfO₂ to HfO₂, which should shift nothing, yet its vacuum step lies 0.26 ± 0.05 V from that of the stack with no layer, for an unknown cause. So the zero of these shifts is unsure by about that much, and those from the blank were mostly more negative than the measured ones.", "threshold_shift_of_all_cells_V": {"mean": -0.666, "standard_error": 0.08, "cells": 123, "mean_from_the_stack_with_no_layer": -0.394}, "r2SCAN": {"vacuum_step_hafnia_less_silica_eV": -0.639, "slab_gap_eV": 3.685, "highest_filled_state_shares": {"O": 0.95, "Si": 0.04, "Hf": 0.0, "Sn": 0.0, "Ca": 0.01}, "lowest_empty_state_shares": {"O": 0.57, "Si": 0.05, "Hf": 0.08, "Sn": 0.23, "Ca": 0.07}, "threshold_shift_V": -0.987, "largest_force_left_eV_per_angstrom": 0.081, "dopants": {"Ca": {"effective_coordination_number": 5.19, "oxygen_bond_angstrom": 2.357, "share_of_its_oxygens_on_Si": 0.57, "share_of_its_oxygens_on_Hf": 0.5}, "Sn": {"effective_coordination_number": 4.84, "oxygen_bond_angstrom": 2.018, "share_of_its_oxygens_on_Si": 0.5, "share_of_its_oxygens_on_Hf": 0.5}}, "Si_O_Si_bridges": 42, "oxygens_on_one_Si": 13, "O_O_bonds": 0}, "structure_from_the_learned_potentials": {"cell_angstrom": [10.5, 10.5, 29.0], "elements": "O O O Si O Si Si Si O O O O O O Si O Si Si O O O O O O Si O Si O O Si Si Si O Si O O O Si Si O O O O O O O O Si O O O Si O Si O O O O O O Si O Si O Si O Si O Si O Si O O O O O O O Hf O O O O O O Hf Hf Hf O Hf O Hf O O Hf O O O O O O O O O O Hf O O Hf O O O O Hf O Hf Hf O O O O Hf O Hf O O Hf O O O Hf Hf O O Hf Hf Hf Hf O Hf Hf O O Hf Sn O O O Ca O O Ca O O Ca Ca O O O Sn Ca Ca", "tags": "101000111111111001111000110001010101111100111011101011100000001001110000112112112122122211111222121211211222112211112222212112211111212222212221111111111111111111", "positions_angstrom": [[6.447, 5.289, 17.648], [4.009, 0.845, 5.83], [0.224, 1.514, 12.734], [4.506, 9.771, 5.945], [3.148, 3.468, 6.297], [2.521, 4.906, 6.894], [2.962, 5.12, 9.837], [8.998, 2.975, 9.314], [2.429, 0.113, 13.456], [9.647, 6.81, 11.388], [10.167, 2.746, 10.42], [9.583, 9.178, 12.631], [1.437, 5.531, 10.2], [3.731, 7.466, 15.934], [5.534, 4.111, 13.974], [4.399, 2.02, 8.19], [7.486, 9.611, 6.136], [4.62, 3.011, 9.487], [6.863, 6.01, 10.829], [3.226, 3.544, 10.179], [7.259, 8.293, 12.082], [7.993, 0.663, 5.995], [10.472, 0.589, 6.379], [8.596, 8.468, 5.722], [6.171, 9.013, 13.075], [4.797, 5.602, 14.369], [9.773, 7.464, 6.278], [3.448, 8.718, 5.234], [9.188, 4.302, 8.407], [5.755, 0.452, 11.013], [3.411, 1.947, 6.892], [5.007, 7.047, 15.069], [0.634, 7.739, 5.388], [10.233, 2.893, 12.045], [2.069, 1.305, 7.551], [0.08, 10.471, 14.767], [1.652, 6.873, 12.453], [8.798, 8.259, 11.528], [0.819, 6.751, 11.108], [7.641, 3.107, 10.202], [2.666, 6.396, 6.186], [0.243, 10.16, 8.775], [8.914, 8.851, 10.033], [5.526, 4.369, 9.264], [3.91, 3.54, 13.567], [9.349, 5.873, 6.205], [5.907, 10.004, 9.757], [1.194, 0.932, 13.976], [0.945, 8.067, 10.142], [8.902, 1.745, 8.273], [5.171, 1.911, 10.606], [9.834, 4.478, 6.919], [4.081, 6.092, 10.52], [7.214, 2.682, 11.695], [0.305, 4.259, 12.563], [1.863, 9.152, 7.074], [10.144, 7.732, 7.855], [6.03, 9.548, 5.363], [9.42, 3.087, 6.113], [0.948, 4.583, 7.067], [9.185, 1.55, 6.673], [3.348, 5.159, 8.251], [5.631, 6.004, 9.865], [7.209, 9.273, 7.699], [2.166, 7.961, 5.959], [7.109, 1.038, 11.793], [10.296, 8.676, 9.167], [8.137, 0.729, 16.19], [1.078, 0.036, 7.435], [4.611, 9.432, 7.542], [5.838, 8.989, 8.497], [5.655, 7.423, 8.885], [6.135, 4.148, 20.093], [8.262, 0.61, 19.653], [1.818, 4.184, 23.714], [5.812, 9.836, 17.837], [8.928, 5.665, 19.204], [4.257, 0.675, 23.764], [7.193, 2.277, 19.658], [8.6, 3.015, 18.474], [1.853, 2.437, 21.757], [6.936, 9.746, 14.272], [1.817, 0.684, 23.71], [7.069, 7.678, 23.715], [5.736, 0.716, 20.092], [5.694, 4.178, 22.241], [0.446, 4.18, 22.239], [8.362, 5.927, 23.338], [5.165, 9.991, 12.193], [4.694, 4.212, 18.059], [7.109, 4.853, 14.506], [1.792, 2.248, 19.573], [3.774, 5.439, 19.245], [4.259, 4.177, 23.765], [5.694, 0.676, 22.242], [9.507, 0.68, 23.766], [0.557, 0.637, 20.078], [1.855, 9.428, 21.756], [8.873, 8.209, 15.916], [9.51, 4.179, 23.764], [1.138, 6.01, 17.764], [8.186, 8.961, 18.164], [9.826, 2.432, 21.949], [3.613, 2.697, 18.933], [9.249, 4.751, 16.423], [8.361, 9.426, 23.34], [9.831, 9.432, 21.951], [4.578, 2.426, 21.951], [6.97, 9.531, 19.576], [0.932, 9.276, 17.665], [7.104, 5.929, 21.755], [9.829, 5.929, 21.945], [3.573, 4.05, 16.461], [7.044, 5.881, 19.514], [6.216, 7.66, 20.053], [2.001, 6.106, 19.652], [8.36, 2.429, 23.341], [4.579, 9.426, 21.948], [7.105, 9.423, 21.758], [7.069, 4.181, 23.711], [1.819, 7.677, 23.708], [4.526, 0.89, 18.232], [1.855, 5.925, 21.752], [8.114, 6.173, 15.644], [0.927, 4.243, 19.989], [4.579, 5.926, 21.948], [0.443, 0.682, 22.241], [2.947, 0.344, 19.308], [5.963, 2.406, 17.987], [0.678, 2.566, 17.99], [1.604, 9.365, 19.573], [7.283, 9.445, 16.425], [9.511, 7.677, 23.761], [5.051, 7.998, 13.685], [0.446, 7.678, 22.236], [5.697, 7.676, 22.241], [3.11, 5.926, 23.337], [3.109, 2.428, 23.34], [4.259, 7.676, 23.765], [10.094, 4.366, 18.197], [3.11, 9.425, 23.339], [7.103, 2.427, 21.758], [7.066, 0.677, 23.711], [1.966, 7.689, 16.956], [3.633, 2.45, 15.252], [2.836, 7.889, 18.809], [5.72, 2.844, 15.041], [9.184, 6.605, 14.032], [2.877, 8.573, 13.239], [1.655, 2.28, 14.788], [3.865, 0.888, 16.385], [9.776, 0.596, 17.905], [1.362, 7.775, 14.994], [0.685, 7.649, 20.203], [7.514, 3.022, 16.394], [2.06, 4.908, 13.733], [6.223, 3.696, 12.451], [6.4, 7.417, 15.811], [8.614, 2.883, 12.579], [10.129, 8.413, 14.412], [8.22, 5.325, 12.446], [8.604, 0.721, 13.814]]}, "structure_after_r2SCAN": {"cell_angstrom": [10.5, 10.5, 29.0], "elements": "O O O Si O Si Si Si O O O O O O Si O Si Si O O O O O O Si O Si O O Si Si Si O Si O O O Si Si O O O O O O O O Si O O O Si O Si O O O O O O Si O Si O Si O Si O Si O Si O O O O O O O Hf O O O O O O Hf Hf Hf O Hf O Hf O O Hf O O O O O O O O O O Hf O O Hf O O O O Hf O Hf Hf O O O O Hf O Hf O O Hf O O O Hf Hf O O Hf Hf Hf Hf O Hf Hf O O Hf Sn O O O Ca O O Ca O O Ca Ca O O O Sn Ca Ca", "tags": "101000111111111001111000110001010101111100111011101011100000001001110000112112112122122211111222121211211222112211112222212112211111212222212221111111111111111111", "positions_angstrom": [[6.81, 5.163, 17.665], [4.009, 0.845, 5.83], [0.464, 1.434, 12.682], [4.506, 9.771, 5.945], [3.148, 3.468, 6.297], [2.521, 4.906, 6.894], [3.015, 5.102, 9.842], [9.064, 2.966, 9.321], [2.728, 0.058, 13.278], [9.708, 6.744, 11.327], [10.276, 2.709, 10.378], [9.722, 9.053, 12.618], [1.499, 5.521, 10.215], [4.024, 7.384, 16.01], [5.751, 4.027, 14.038], [4.399, 2.02, 8.19], [7.486, 9.611, 6.136], [4.658, 2.977, 9.508], [6.919, 5.998, 10.802], [3.264, 3.528, 10.191], [7.368, 8.215, 12.113], [7.993, 0.663, 5.995], [10.472, 0.589, 6.379], [8.596, 8.468, 5.722], [6.337, 8.993, 13.116], [5.086, 5.554, 14.392], [9.773, 7.464, 6.278], [3.448, 8.718, 5.234], [9.188, 4.302, 8.407], [5.817, 0.43, 11.032], [3.411, 1.947, 6.892], [5.277, 6.985, 15.114], [0.634, 7.739, 5.388], [10.426, 2.807, 12.009], [2.069, 1.305, 7.551], [0.431, 10.254, 14.622], [1.665, 6.933, 12.448], [8.88, 8.194, 11.52], [0.873, 6.756, 11.078], [7.747, 3.12, 10.256], [2.666, 6.396, 6.186], [0.243, 10.16, 8.775], [8.947, 8.825, 10.041], [5.554, 4.343, 9.262], [4.104, 3.514, 13.656], [9.349, 5.873, 6.205], [5.906, 9.978, 9.769], [1.483, 0.808, 13.876], [0.99, 8.057, 10.098], [8.902, 1.745, 8.273], [5.186, 1.863, 10.616], [9.834, 4.478, 6.919], [4.132, 6.069, 10.533], [7.399, 2.611, 11.743], [0.518, 4.159, 12.534], [1.863, 9.152, 7.074], [10.144, 7.732, 7.855], [6.03, 9.548, 5.363], [9.42, 3.087, 6.113], [0.948, 4.583, 7.067], [9.185, 1.55, 6.673], [3.348, 5.159, 8.251], [5.675, 5.987, 9.858], [7.209, 9.273, 7.699], [2.166, 7.961, 5.959], [7.218, 0.985, 11.739], [10.315, 8.671, 9.163], [8.502, 0.616, 16.148], [1.078, 0.036, 7.435], [4.611, 9.432, 7.542], [5.838, 8.989, 8.497], [5.655, 7.423, 8.885], [6.511, 3.994, 20.103], [8.63, 0.469, 19.689], [2.222, 4.027, 23.732], [6.188, 9.721, 17.825], [9.302, 5.48, 19.235], [4.661, 0.518, 23.782], [7.562, 2.132, 19.665], [8.968, 2.833, 18.447], [2.258, 2.281, 21.776], [7.143, 9.723, 14.282], [2.221, 0.527, 23.729], [7.474, 7.522, 23.733], [6.115, 0.568, 20.097], [6.099, 4.021, 22.259], [0.851, 4.024, 22.257], [8.767, 5.77, 23.357], [5.316, 9.948, 12.237], [5.052, 4.075, 18.112], [7.364, 4.727, 14.55], [2.163, 2.099, 19.592], [4.135, 5.304, 19.288], [4.664, 4.02, 23.783], [6.099, 0.52, 22.26], [9.912, 0.523, 23.785], [0.935, 0.49, 20.092], [2.26, 9.272, 21.775], [9.179, 8.09, 15.827], [9.915, 4.022, 23.783], [1.451, 5.837, 17.784], [8.569, 8.868, 18.134], [10.23, 2.275, 21.967], [3.997, 2.546, 18.986], [9.562, 4.638, 16.43], [8.765, 9.27, 23.358], [10.235, 9.275, 21.969], [4.982, 2.27, 21.97], [7.351, 9.391, 19.573], [1.26, 9.144, 17.692], [7.509, 5.773, 21.774], [10.233, 5.773, 21.964], [3.87, 3.933, 16.554], [7.428, 5.729, 19.541], [6.631, 7.516, 20.061], [2.346, 5.941, 19.671], [8.764, 2.272, 23.36], [4.984, 9.269, 21.967], [7.51, 9.267, 21.776], [7.474, 4.024, 23.73], [2.223, 7.521, 23.726], [4.886, 0.754, 18.243], [2.26, 5.769, 21.771], [8.399, 6.042, 15.65], [1.286, 4.082, 20.007], [4.984, 5.77, 21.967], [0.848, 0.526, 22.26], [3.323, 0.186, 19.321], [6.325, 2.267, 17.994], [1.069, 2.428, 18.0], [1.977, 9.216, 19.59], [7.641, 9.346, 16.409], [9.915, 7.52, 23.779], [5.249, 7.967, 13.755], [0.851, 7.521, 22.255], [6.102, 7.519, 22.26], [3.515, 5.769, 23.355], [3.514, 2.272, 23.358], [4.664, 7.519, 23.783], [10.454, 4.211, 18.183], [3.515, 9.269, 23.357], [7.507, 2.27, 21.777], [7.471, 0.521, 23.73], [2.238, 7.538, 16.982], [3.86, 2.367, 15.312], [3.16, 7.721, 18.797], [5.946, 2.738, 15.068], [9.439, 6.424, 13.994], [3.101, 8.494, 13.238], [1.908, 2.108, 14.78], [4.141, 0.794, 16.425], [10.123, 0.481, 17.947], [1.638, 7.549, 15.004], [1.058, 7.497, 20.222], [7.819, 2.897, 16.382], [2.216, 4.873, 13.706], [6.411, 3.62, 12.5], [6.7, 7.325, 15.807], [8.82, 2.757, 12.582], [10.441, 8.196, 14.307], [8.298, 5.272, 12.412], [8.915, 0.57, 13.802]]}, "run_times": ["melt and quench of 2 cells with the learned potential PET-MAD, 64 runs (162 atoms): 1,901 to 6,134 s each on 4 vCPUs (AMD EPYC, Intel Xeon).", "r²SCAN relaxation, 128 runs (162 atoms): 123 to 1,045 s each on 16 vCPUs (AMD EPYC, Intel Xeon).", "HSE06 single point, 4 runs (162 atoms): 644 to 1,051 s each on 16 vCPUs (Intel Xeon)."]}